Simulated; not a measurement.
{"formula": "TaFeNiRu", "space_group": "Pmmm", "property": "magnetocrystalline anisotropy and orbital moments", "method": {"name": "r²SCAN with spin–orbit coupling, in the projected form, by second variation, summed by tetrahedra", "program": "dft", "known_error": "On 20 ferromagnetic metals in our tests, given their measured structures and orders, it had the measured easy direction for 16 and the anisotropy constant within a factor of two for 10, but another order can reverse its sign. r²SCAN has no unique form for spins that can tilt. On 60 random magnets with small cells, in the DFT code but with smearing, older PAW data and coarser k-meshes, the spin–orbit part in its multicollinear form, which we trust less, differed from the projected form's by a median of 21%, and had the other sign for 6. In the projected form, second variation came within 10% of self-consistent runs for 56 of the 58 of those that had both."}, "notes": ["The anisotropy field is 2K/M, the magnetic hardness is √(K/μ₀M²), and the bound on the energy product is for a coercivity as large as that field.", "With so heavy an element, second variation can be a third off a self-consistent result.", "The anisotropy is for 0 K, and includes the dipolar energy. We haven't tested the orbital moments against measurements.", "The remaining notes are on the crystal's structure and ground state.", "r²SCAN puts the magnetic metals Cr, Fe and Co too low in energy beside many of their compounds, so one that has been made can seem unstable, most of all where that element is among its competing phases.", "r²SCAN can give a metal moments that are too large, or that the real one lacks, and can choose the wrong order."], "values": {"anisotropy_constant_MJ_per_m3": 0.35, "anisotropy_energy_meV_per_magnetic_atom": 0.12, "easy_axis": "b", "hard_axis": "a", "direction_is_clear_of_the_k_point_error": true, "anisotropy_field_T": 1.5, "magnetic_hardness_parameter": 1.13, "bound_on_the_energy_product_kJ_per_m3": 68, "spin_magnetisation_T": 0.58, "orbital_moments_μB": {"spins along b": {"Ta": -0.014, "Fe": 0.063, "Ni": 0.001, "Ru": 0.014}, "spins along c": {"Ta": -0.019, "Fe": 0.041, "Ni": 0.018, "Ru": 0.015}}}, "structure": {"cell": {"a": 3.619, "b": 3.78, "c": 3.893}, "sites": [["Ta", "1a", 0, 0, 0], ["Fe", "1g", 0, 0.5, 0.5], ["Ni", "1d", 0.5, 0, 0.5], ["Ru", "1f", 0.5, 0.5, 0]], "relaxed_in": "r²SCAN", "starting_structure": "a calculated one from the Alexandria database"}, "ground_state": {"method": "r²SCAN", "program": "dft", "energy_above_hull_meV_per_atom": 81, "magnetic_order": "ferromagnetic"}, "notes_on_the_results": {"notes": ["Spin–orbit coupling is added to the collinear state by second variation. In r²SCAN the spin moments within atomic spheres are Ta −0.26, Fe 2.65, Ni 0.20, Ru 0.32 μB. The magnetic atoms are taken to be those of Fe.", "The easiest direction is b. Spins along c cost 0.115 meV per magnetic atom more, and along a, the hardest, 0.314. The barrier between the first two is K = 0.347 MJ/m³, to within about 0.035 from the k-points and how they are summed.", "In meV per magnetic atom, the energy along c less that along b is made of +0.129 from spin–orbit coupling in second variation with smearing, −0.008 from removing the smearing and −0.006 from the dipolar fields between the atoms (without a sample's shape). Half the change in each element's spin–orbit energy is Ta +0.019, Fe +0.220, Ni +0.013, Ru +0.037. That splits what two elements cause together equally between them, and would add up to the first part if second order were exact. Here the shares add up to +0.288, which is far from it, so they are at best a rough guide to which element causes the anisotropy.", "Orbital moments are means over a site's atoms, projected on orthogonalised (Löwdin) atomic orbitals, in second variation, and positive where parallel to the atom's spin.", "The dipolar part is summed over the spin density of the run without spin–orbit coupling. It leaves out each atom's field on itself, taking an atom to be all the points that lie nearest to it.", "In its projected form, r²SCAN sees the spin density only along the direction that is being tested, so a tilt of the spins away from that direction has no exchange field.", "By the DFT code's own check, second variation's spin–orbit part may be off even in sign, through terms of higher order in the coupling or too coarse a k-mesh.", "The finest k-mesh has 18,522 points. The directions' energies are summed on it by tetrahedra, which have no smearing but converge more slowly with the k-mesh. The density, the spin and orbital moments and the elements' shares have a Gaussian smearing of 0.1 eV. The PAW data and the cutoff, of 561 eV, are the defaults of the DFT code."]}, "run_times": {"this_property": ["r²SCAN single point (4 atoms, 686 k-points, spin-polarised): 16 s on 4 vCPUs (Intel Xeon).", "NumPy and SciPy, dipolar sum over the spin density: 1 s on 4 vCPUs (Intel Xeon).", "r²SCAN single point with force-theorem magnetic anisotropy, continued from the converged state, 2 runs (4 atoms, 686 k-points, spin-polarised): 2.0 min (5,488-point k-mesh for the non-self-consistent bands) and 4.4 min (18,522-point k-mesh for the non-self-consistent bands) on 4 vCPUs (Intel Xeon).", "Together these used 27 vCPU-minutes."]}}